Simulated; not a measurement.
{"film": "amorphous In–Ga–Zn oxide (In:Ga:Zn = 4:1:1)", "defect": "an oxygen vacancy", "method": "Plane-wave PAW DFT in VASP 6.6.1, with the potentials In_d, Ga_d_GW, Zn, O and H, at 450 eV, in a periodic amorphous cell of about 72 metal atoms, made self-consistent at the one k-point (¼, ¼, ¼). Each run begins with a rough one in PBEsol, which in a charged cell gives a BRMIX warning, as it starts from neutral atoms. Every run is a single point at a structure that r²SCAN relaxed in our DFT code, in a cell that a learned potential had quenched. A defect's structure is a minimum from a search about one site. It needn't be the lowest there, nor its charge the stable one. The cell has one defect for about 100 O, and a uniform background cancels any charge. Its O are matched to the perfect film's by the least movement, which also names any vacant site, and a distance from the defect is from the nearest of that site and its H. r²SCAN and LAK are meta-GGAs, and HSE06 is a screened hybrid. A quadrupole coupling, as NMR sees it, is C_Q = eQV_zz/h, where V_zz is the largest principal value in size of the electric field gradient at the nucleus, with the atoms at rest and no spin. η is that tensor's asymmetry, from 0 to 1, and near 1 the sign of C_Q means little. Q is 2.85783 for ²H, −25.58 for ¹⁷O, 772 for ¹¹⁵In, 107 for ⁷¹Ga and 122 for ⁶⁷Zn, in mb (Pyykkö, Mol. Phys. 116, 1328, 2018), the last good to 8%. The cores are frozen, so their polarisation is left out. The atoms described are any H, any hydroxyl's O, the nearest metal to any H on metal and, where electrons are trapped, the nearby metal or pair of metals whose spheres gain most s electrons in r²SCAN. Beside an H, those must also match the metals that hold the electrons in our DFT code. If that leaves no O or no metal, the most changed one is added, which is that within 4 Å whose 1s level the defect moves most, up or down. In, Ga and Zn count as bonded to O within 2.65, 2.35 and 2.5 Å, and to H within 2.45, 2.2 and 2.25, and H to O within 1.3.", "film's_making": "The film is modelled by 7 cubic, periodic and stoichiometric cells of 174 atoms, with no surface and no hydrogen of their own. A learned potential cooled each from a melt, at 10 K/ps from 1,900 to 700 K, at no pressure. 1 more of this film's cells was dropped for beginning to crystallise. r²SCAN relaxed the cells to zero pressure, though a cube keeps a shear stress of about 1 GPa, and aged them: it put a vacancy (neutral, and +2) or a proton at each O, or a hydride beside each metal atom, relaxed, undid that and relaxed again, and kept any form that was over 0.04 eV lower with no O–O or metal–metal bond. A wider search can still find lower ones. A sputtered or ALD film isn't made so, and its structure may differ.", "known_errors": "Against PySCF's r²SCAN with all electrons in 11 small molecules, the gradients at In, Ga and Zn were on average 10 to 12% too small with the usual potentials, and 2 to 4% with semicore ones, which free the next s and p shells. With either they were about 4% too small at O, and 3% too large at H. In four cells of amorphous InGaZnO₄, semicore potentials raised In's by 10%, Ga's by 9% and Zn's by 4%. No value here is corrected for that. In five defects' cells with the usual potentials, a cutoff of 600 eV or four k-points moved an element's in r²SCAN by under 1% on average. No larger cell was tried, and no second code has repeated a film.", "lab_check": "Against seven measured couplings of Zn, Ga and O in crystalline oxides and hydroxides, r²SCAN's median miss was 20%, which misses our bar of 15%, LAK's 20% and HSE06's 18%. r²SCAN's were 20 to 26% too small at three Ga, 43% at the one Zn, and up to 17% too large at three O. With semicore potentials, which we tried afterwards, its median miss was 18%. We found none at In or H, or in a film.", "series": "Quadrupole couplings: oxygen vacancies in amorphous In–Ga–Zn oxide (In:Ga:Zn = 4:1:1)", "cell": {"name": "cell 1, site 140", "atoms_with_no_defect": "In48 Ga12 Zn12 O102", "side_Å": 13.16, "film's_density_g/cm³": 6.37}, "charge": "+2", "metals_about_the_vacant_site_in_the_perfect_film": "In3Ga", "atoms_within_4_Å_of_the_defect_or_described_below,_by_their_numbers_in_this_cell,_xyz_in_Å": "the vacant site: 0.00 0.00 0.00; Ga 50: 1.53 -0.02 -0.59; O 159: 1.06 0.77 1.10; O 121: 0.09 0.83 -1.61; In 15: -0.77 -0.17 1.96; O 150: -1.68 -1.55 0.49; O 82: -2.00 1.20 0.84; O 115: 1.79 -1.73 0.06; In 17: -0.86 2.28 -0.52; In 30: -1.02 -2.16 -1.40; O 76: -2.33 -0.64 -2.19; O 114: 0.53 -1.77 2.74; O 157: 0.78 -2.08 -2.45; O 161: 2.65 0.67 -1.87; In 14: -3.32 -0.11 -0.27; Ga 51: 1.55 2.48 1.68; O 96: -0.15 3.33 1.19; In 40: 0.70 -3.30 1.22; Zn 69: 1.19 1.23 -3.24; Zn 62: -1.49 0.38 -3.64; O 131: -1.16 1.37 3.55", "nuclei": [{"nucleus": "¹⁷O of atom 121", "is": "the most changed O within 4 Å", "neighbours_(and_how_many_O_each_metal_has)": "Ga at 1.96 Å (4 O), Zn at 2.01 Å (4 O), In at 2.05 Å (4 O)", "from_the_defect_Å": 1.81, "in_the_perfect_film": "Zn at 1.93 Å (4 O), Zn at 1.94 Å (4 O), In at 2.01 Å (5 O), Zn at 2.16 Å (5 O)", "moved_from_there_Å": 1.36, "in_the_perfect_film_in_r²SCAN": {"C_Q_MHz": 2.84, "η": 0.46}, "C_Q_MHz": {"r²SCAN": 4.33, "LAK": 4.07, "HSE06": 4.51}, "η": {"r²SCAN": 0.6, "LAK": 0.64, "HSE06": 0.61}}, {"nucleus": "⁶⁷Zn of atom 62", "is": "the most changed metal within 4 Å", "neighbours": "O at 1.92, 1.97, 2.03 and 2.44 Å; nearest metal Zn at 2.84 Å", "from_the_defect_Å": 3.95, "in_the_perfect_film": "O at 1.87, 1.94, 1.99 and 2.19 Å; nearest metal Zn at 2.94 Å", "moved_from_there_Å": 0.2, "in_the_perfect_film_in_r²SCAN": {"C_Q_MHz": 29.1, "η": 0.81}, "C_Q_MHz": {"r²SCAN": 36.7, "LAK": 37.6, "HSE06": 37.0}, "η": {"r²SCAN": 0.19, "LAK": 0.18, "HSE06": 0.2}}], "other_atoms_within_4_Å": {"columns": "the atom (and its neighbours), its distance from the defect in Å, C_Q in MHz in the perfect film in r²SCAN, the same here in r²SCAN, LAK and HSE06, and η here in r²SCAN", "rows": ["Ga 50 (4 O) 1.64 -8.2 27.8 27.9 28.7 0.69", "O 159 (InGa2) 1.71 5.34 5.66 5.38 5.81 0.29", "In 15 (6 O) 2.11 -164 -115 -113 -119 0.48", "O 150 (In4) 2.34 -1.01 2.18 2.09 2.25 0.48", "O 82 (In4) 2.48 2.76 2.49 2.34 2.62 0.66", "O 115 (In2Ga, was In2GaZn) 2.49 -2.87 5.82 5.54 6.02 0.73", "In 17 (4 O, was 5 O) 2.49 -329 360 355 381 0.30", "In 30 (5 O, was 6 O) 2.77 -206 -123 -121 -131 0.59", "O 76 (In2Zn2) 3.26 -1.55 -2.15 -2.07 -2.22 0.80", "O 114 (In3Zn) 3.30 2.95 2.09 1.97 2.23 0.78", "O 157 (InGaZn) 3.31 3.86 3.75 3.51 3.93 0.66", "O 161 (Ga2Zn) 3.31 5.47 4.71 4.27 4.93 0.58", "In 14 (6 O) 3.34 160 -81 -80 -84 0.31", "Ga 51 (4 O, was 5 O) 3.37 23.0 23.5 23.8 24.4 0.51", "O 96 (In3Ga) 3.53 -1.76 1.50 -1.39 1.57 0.96", "In 40 (5 O) 3.59 230 208 205 217 0.29", "Zn 69 (4 O) 3.67 -15.7 25.7 26.3 26.0 0.61", "O 131 (In3Zn) 3.98 -2.33 2.28 2.14 2.41 0.88"]}, "run_times": ["r²SCAN ground state, with core levels and field gradients, in VASP, 2 runs (173 to 174 atoms): 475 to 522 s each on 16 vCPUs (Intel Xeon).", "LAK ground state, with core levels and field gradients, in VASP (173 atoms): 639 s on 16 vCPUs (AMD EPYC).", "HSE06 ground state, with core levels and field gradients, in VASP (173 atoms): 3,260 s on 16 vCPUs (AMD EPYC)."]}